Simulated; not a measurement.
{"formula": "SrGe2O3S2", "space_group": "P2_1/c", "property": "band gap", "method": {"name": "HSE06, without phonons or spin–orbit coupling, but for the values that name the coupling", "program": "dft", "known_error": "In our tests on 150 semiconductors to which it gave 1 to 4 eV, HSE06 missed the measured gap by 0.3 eV on average, and was up to about 1 eV too narrow in ionic ones."}, "notes": ["HSE06's band edges were sought on its k-mesh, at points where the ground state's bands lie at or near their edges, and where its own levels pointed to a narrower gap. So a place that symmetry doesn't fix is usually taken from those bands, and is only rough.", "Coordinates of k are in the reciprocal axes of the conventional cell."], "values": {"band_gap_eV": 3.84, "gap_type": "indirect, but nearly direct", "valence_top_at": "near k = (0.23, 0, 0.34)", "conduction_bottom_at": "Γ", "least_direct_gap_eV": 3.87, "least_direct_gap_at": "Γ", "band_gap_with_spin_orbit_eV": 3.84}, "measured": ["Measured on SrGe2O3S2 (monoclinic): band gap 3.73 eV."], "structure": {"cell": {"a": 7.374, "b": 9.16, "c": 8.848, "beta": 95.02}, "sites": [["Sr", "4e", 0.1666, 0.0914, 0.2757], ["Ge", "4e", 0.3995, 0.7067, 0.4557], ["Ge", "4e", 0.4084, 0.078, 0.749], ["O", "4e", 0.4084, 0.6193, 0.8651], ["O", "4e", 0.4172, 0.2109, 0.8976], ["O", "4e", 0.4972, 0.0858, 0.1729], ["S", "4e", 0.1407, 0.643, 0.516], ["S", "4e", 0.1484, 0.0986, 0.6294]], "relaxed_in": "r²SCAN", "starting_structure": "a calculated one from the Open Quantum Materials Database"}, "ground_state": {"method": "r²SCAN", "program": "dft", "energy_above_hull_meV_per_atom": 0, "band_gap_eV": 3.13, "magnetic_order": "none"}, "notes_on_the_results": {"notes": ["Spin–orbit coupling doesn't change the gap in r²SCAN on this structure, and so is taken not to change HSE06's."]}, "run_times": {"this_property": ["HSE06 single point with band energies (32 atoms, 12 k-points, bands at 7 k-points): 38 s on 16 vCPUs (AMD EPYC).", "r²SCAN+SOC single point with band energies (32 atoms, 3×3×3 k-mesh, with a search for the band edges over many further k-points): 40 s on 16 vCPUs (AMD EPYC).", "Together these used 21 vCPU-minutes.", "Of these, the runs added for a study of the band edges with spin–orbit coupling (methods run: r²SCAN+SOC) used 11 vCPU-minutes.", "A calculation may also rest on runs that weren't added for it."]}}